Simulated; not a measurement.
{"formula": "Na6CoS4", "space_group": "P6_3mc", "property": "magnetic ordering temperature, exchange couplings and magnons", "method": {"name": "r²SCAN fit to collinear orders' energies, with a classical Monte Carlo", "program": "The DFT code and UppASD 6.0.2", "known_error": "On insulators in our tests, it came within a quarter of the measured ordering temperature for 8 of 17, and was mostly too high."}, "notes": ["The couplings are from the energies of collinear orders, with the relaxed crystal held. 10 runs were made, in cells of up to 44 atoms. The k-meshes have 12 to 36 points.", "The Curie–Weiss temperature is much rougher than an ordering temperature, and can have the wrong sign where couplings compete.", "A coupling's neighbours are the number of such pairs that an atom of its first site has, on average.", "With the same couplings, quantum spins S would have mean-field and Curie–Weiss temperatures (S + 1)/S times as large as these classical ones.", "The remaining notes are on the crystal's structure and ground state.", "r²SCAN can choose the wrong magnetic order, or give one to a crystal that really has none."], "caution": "Some of these results are doubtful; see the notes after them.", "values": {"neel_temperature_K": null, "mean_field_temperature_K": 12, "curie_weiss_temperature_K": -18, "model_keeps_the_order": true, "magnon_bandwidth_meV": null, "mean_spins_with_what_they_induce_μB": {"Co": 3.0}, "chief_couplings": [{"pair": "Co–Co", "distance_Å": 6.16, "neighbours": 6, "spins": "67% opposed", "J_meV": -0.52}, {"pair": "Co–Co", "distance_Å": 6.85, "neighbours": 2, "spins": "parallel", "J_meV": 0.54}, {"pair": "Co–Co", "distance_Å": 8.86, "neighbours": 6, "spins": "67% opposed", "J_meV": -0.44}]}, "structure": {"cell": {"a": 8.859, "c": 6.85}, "sites": [["Na", "6c", 0.1472, 0.8528, 0], ["Na", "6c", 0.4696, 0.5304, 0.3273], ["Co", "2b", "1/3", "2/3", 0.7115], ["S", "2b", "1/3", "2/3", 0.0507], ["S", "6c", 0.1893, 0.8107, 0.6044]], "relaxed_in": "r²SCAN", "starting_structure": "a measured one from the Crystallography Open Database"}, "ground_state": {"method": "r²SCAN", "program": "dft", "energy_above_hull_meV_per_atom": 0, "magnetic_order": "antiferromagnetic"}, "notes_on_the_results": {"notes": ["They are fitted to E = −Σ J e·e over pairs of unit vectors, so a positive J favours parallel spins. There are 3 couplings, out to 8.9 Å, which take in those of longer bonds. The fit misses the energies by 0.05 meV per spin, where those energies span 3.8 meV per spin. So large a misfit could hide weak couplings that matter, so the results are rough.", "All of one atom's couplings add up to: Co +3.00 meV. In such a sum each counts as positive where it favours this order. In the model, parallel spins lie 3.8 meV per spin above this order, with the structure held.", "Cooled in UppASD, the model ends in a spiral or canted state, 0.01 meV per spin below this order. That gain is only 0.5% of the cooled state's energy. In that state the Co–Co pairs at 6.16 Å that are parallel in this order have a mean cosine of +0.57, and the Co–Co pairs at 8.86 Å that are opposed in this order have a mean cosine of −0.84. That is so near to this order that it counts as the same.", "In a classical Monte Carlo (UppASD) it orders at 4.6 K, against 12 K in mean field. In two directions or three the order has next to no stiffness against a slow twist, since its couplings are weak there, or cancel. The Monte Carlo's figure then rests on what little holds the order together, and on the shape of the sample that was simulated, so it isn't given as a value. Whether and where the real crystal orders would also depend on quantum fluctuations and on the anisotropy, which is left out.", "Since this order isn't stable in the model, it has no magnons.", "The remaining notes are on the crystal's structure and ground state.", "Without a U, the gap in r²SCAN of a compound with moments on an open d shell can be several times too narrow."]}, "run_times": {"this_property": ["r²SCAN single point, 8 runs (44 atoms, spin-polarised): from 20 s (12 k-points) to 31 s (18 k-points) on 16 vCPUs (AMD EPYC), summing to 3.4 min.", "r²SCAN single point, 2 runs (22 atoms, 36 k-points, spin-polarised): 38 to 43 s each on 4 vCPUs (AMD EPYC).", "UppASD, classical Heisenberg Monte Carlo temperature scan with the model's ground state (4 spins and 28 couplings per cell, supercells of some thousands of spins): 43 s on 16 vCPUs (AMD EPYC).", "Together these used 71 vCPU-minutes."]}}